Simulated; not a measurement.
{"series": "Guests put into the same voids of amorphous Ta₄₀W₃₅Si₂₅, in which only the guest changes", "guest": "Ru", "host": "amorphous Ta₄₀W₃₅Si₂₅", "what": "One extra Ru atom, put in turn into each cell's roomiest void and the roomiest that lies 4.5 Å or more from that, and the lowest way that was found out of the place in which it comes to rest. That can be the site of a host atom, which it has pushed away. These are single hops, often uphill or with neighbours moving too, and not a path across the film.", "method": "Plane-wave PAW DFT in our DFT code, in neutral cells at the host's own lattice, with a Gaussian smearing of 0.1 eV and no vibrational terms. r²SCAN relaxed the atoms to about 0.025 eV/Å, and ran climbing-image elastic bands to 0.06, at the one k-point (¼, ¼, ¼) and without the program's default test that a top has only one unstable direction. Its energies are single points with a search for lower electronic states, on a shifted 2×2×2 mesh, with a smooth cutoff centred on 510 eV, and are extrapolated to no smearing. PBEsol and RPBE have the same structures, scaled to the host's volume in that functional, with no relaxation or search of their own, so a very low barrier can come out negative. They start from r²SCAN's state, or for a foreign guest from V to Ni afresh, with a moment on it.", "search": "The learned potential PET-MAD-S 1.6 let the guest fall, up to six times, to any lower state that it found within 2 Å or behind a barrier under 0.3 eV. It then pulled it in up to 16 directions until it rested in a well 2 Å or more away, and relaxed up to six of those paths. r²SCAN ran up to four of the lowest. From r²SCAN's start, another learned potential then made bands to up to 32 points around the guest, and r²SCAN ran up to three of the lowest. Where r²SCAN met a lower start, both searches proposed again from there, for up to six rounds in all. r²SCAN's lowest band from the last start that moves the guest 1.8 Å or more is given, with any that ends in a well preferred.", "definitions": "The solution energy is the cell's with the guest, less the host's and that of an atom of the guest's element. Where the host relaxed to a lower state once the guest was taken out, that state is the reference (host_settled_by_eV). The barrier is the path's top over its start, and the top over the element is the sum of those two. Any settling of the glass along the path counts in its top and end. An element's reference is its crystal, relaxed in each functional: hexagonal close-packed Ru. A rate is (kT/h) exp(−barrier/kT), with that prefactor assumed, for a guest that is already at the start. It ignores the hop back, and so is no rate of diffusion. Neighbours lie within 0.45 Å of the sum of the two covalent radii. Charges and volumes are Bader's, and are null where the program warned of unstable basins at or beside the guest, and for Be, whose charges proved erratic. Moments are Hirshfeld's, and in a host that is otherwise no magnet a small one on the cell alone may be an artefact. atoms_near lists those within 3.6 Å of the guest, by their x, y and z from it in Å. band is at the one k-point, and gives each image's distance of the guest from its start in Å, and its energy in eV. Of the other bands, an unfinished one was usually stopped as too high, so its top is no saddle, and one to no well ends under 0.05 eV below its top. band's_warnings are the program's own codes. estimated_change_at_a_relaxed_volume_eV comes from the pressures and the bulk modulus, and isn't included in any value.", "lab_check": "This missed its check. It rests on three loose measurements of Cu's activation energy, with a mark of 25% on average. The last probably includes the energy of solution, and our mean top over the element is 58% under it. We found no value that we could use for amorphous Ta–N, Ta–Si–N, Ti–Si–N, W–N or a carbide. In 32 scored cases in metallic glasses the same barrier was on average 53% off, and too low in all. So these single hops' barriers and rates shouldn't be taken for those of long-range diffusion. No solution energy was checked.", "known_errors": "Sites differ, so in nitrides and carbides a case's mean solution energy has a standard error of about 0.24 eV (34% of its typical size), and its mean barrier one of 0.23 eV (18%). In other hosts those are 0.16 eV (26%) and 0.18 eV (16%). A missed path leaves a barrier too high, and a missed site leaves a solution energy too high and usually its barrier too low. A settling of the glass that no run exposed counts as binding, and leaves a solution energy too low. The later rounds of the search lowered the first round's top by over 0.1 eV in 161 of 791 voids. In 5% of hops the motion across the top is chiefly the host's, so the barrier of the guest's own step may differ. In 15 cases, a search twice as hard from another seed moved 90 solution energies by a mean of 0.24 eV (31% of their mean size): 22 down and 14 up by over 0.1 eV, and at worst by 2.0. It moved 88 barriers by a mean of 0.29 eV (22% of their mean size): 22 down and 24 up by over 0.1 eV, and at worst by 2.5. It moved those 15 cases' mean barriers by a mean of 0.16 eV (12% of their mean size). Going from the one k-point to the mesh moved 1309 barriers of voids and vacancies by a mean of 0.05 eV (5% of their mean size), and a 3×3×3 mesh then moved 16 voids' barriers by a mean of 0.02 eV (1% of their mean size). VASP's r²SCAN, on the same structures, differed from 23 barriers by a mean of 0.005 eV (0.5% of their mean size). The test of a top's order left 13 voids' barriers unchanged, 12 of them in metallic glasses. Three more, in trial cells of nitrides, gave no comparison, as the repeat found a lower start. No larger cell was tried.", "the_host": {"cells": "3 periodic cells with no surface, chosen from four or five for a low energy and no strong Bragg peak, though so small a cell can be partly ordered or demixed. Learned potentials quenched them from the melt (NEP89, under 1 GPa, at about 4 and 60 K/ps). The learned PET-MAD-S 1.6 annealed each briefly and kept whichever of 570 or more local disturbances, swaps of unlike atoms among them, lowered it, and r²SCAN relaxed it to about zero stress. Such a glass can still settle further, and a deposited film can be more porous, less pure or crystalline.", "atoms_in_a_cell": {"Si": 25, "Ta": 40, "W": 35}, "in_r²SCAN_without_spin": {"density_g_cm3": 14.7, "one_cell's_rough_bulk_modulus_GPa": 240, "states_at_the_Fermi_level_per_eV_and_atom": 0.52, "mean_Bader_charges_e": {"Si": -0.92, "Ta": 0.78, "W": -0.23}}}, "over_the_voids": {"solution_energy_eV": {"count": 6, "mean": {"r²SCAN": -0.07, "PBEsol": -0.02, "RPBE": -0.02}, "r²SCAN's_range": [-0.41, 0.29], "r²SCAN's_standard_error": 0.1, "methods'_agreement_beyond_0.05_eV": {"on_each_member's_sign": {"agree": 5, "disagree": 0, "too_close_to_tell": 1}, "on_each_pair's_order": {"agree": 14, "disagree": 0, "too_close_to_tell": 1}}}, "barrier_eV": {"count": 6, "mean": {"r²SCAN": 1.38, "PBEsol": 1.35, "RPBE": 1.3}, "r²SCAN's_range": [0.52, 2.09], "r²SCAN's_standard_error": 0.23, "methods'_agreement_beyond_0.05_eV": {"on_each_member's_sign": {"agree": 6, "disagree": 0}, "on_each_pair's_order": {"agree": 14, "disagree": 0, "too_close_to_tell": 1}}}, "top_over_the_element_eV": {"count": 6, "mean": {"r²SCAN": 1.31, "PBEsol": 1.32, "RPBE": 1.28}, "r²SCAN's_range": [0.5, 1.94], "r²SCAN's_standard_error": 0.26, "methods'_agreement_beyond_0.05_eV": {"on_each_member's_sign": {"agree": 6, "disagree": 0}, "on_each_pair's_order": {"agree": 14, "disagree": 0, "too_close_to_tell": 1}}}}, "voids": [{"cell": 1, "solution_energy_eV": {"r²SCAN": -0.02, "PBEsol": 0.05, "RPBE": 0.02}, "barrier_eV": {"r²SCAN": 0.52, "PBEsol": 0.57, "RPBE": 0.57}, "top_over_the_element_eV": {"r²SCAN": 0.5, "PBEsol": 0.62, "RPBE": 0.59}, "end_over_start_eV": {"r²SCAN": 0.2, "PBEsol": 0.18, "RPBE": 0.24}, "log10_of_the_hop's_rate_per_s": {"100 °C": {"r²SCAN": 5.9, "PBEsol": 5.2, "RPBE": 5.2, "spread": 0.7}, "400 °C": {"r²SCAN": 9.3, "PBEsol": 8.9, "RPBE": 8.9, "spread": 0.4}}, "in_r²SCAN": {"start's_distance_from_the_void_Å": 1.1, "at_the_start": {"neighbours": {"Si": {"count": 2, "shortest_Å": 2.25, "mean_Å": 2.35}, "Ta": {"count": 7, "shortest_Å": 2.46, "mean_Å": 3.04}, "W": {"count": 3, "shortest_Å": 2.54, "mean_Å": 2.75}}, "charge_e": -1.31, "volume_Å³": 18.2, "moment_μB": 0.0, "atoms_near": "Si 0.80 2.05 0.43; Si -0.90 -2.28 -0.10; Ta 1.60 -1.42 1.21; W -1.26 0.01 -2.21; W -2.76 -0.65 -0.06; W 0.42 0.94 2.70; Ta -1.83 2.24 0.44; Ta 0.84 -1.93 -2.04; Ta 2.17 0.55 -1.97; Ta -1.06 -1.70 2.51; Ta -0.02 2.54 -2.00; Si -2.57 0.42 2.31; Ta 3.25 1.12 0.69"}, "host_atoms_displaced_over_1_Å_at_the_start": {"Si": 1}, "rise_in_the_cell's_pressure_on_insertion_GPa": 1.62, "estimated_change_at_a_relaxed_volume_eV": {"solution_energy": -0.05, "barrier": -0.03}, "at_the_top": {"neighbours": {"Si": {"count": 2, "shortest_Å": 2.35, "mean_Å": 2.45}, "Ta": {"count": 5, "shortest_Å": 2.48, "mean_Å": 2.89}, "W": {"count": 3, "shortest_Å": 2.52, "mean_Å": 2.72}}, "charge_e": -1.17, "volume_Å³": 18.0, "moment_μB": 0.0, "atoms_near": "Si 1.22 2.01 -0.09; Ta 2.32 -0.49 0.73; W -2.48 0.24 -0.35; Si -1.53 -2.02 -0.11; Ta 0.93 -1.39 -2.03; W -0.86 0.70 -2.46; Ta -0.55 -1.24 2.37; W 0.94 1.36 2.43; Si -1.95 1.00 2.13; Ta -1.37 2.78 0.15; Ta 2.60 1.05 -2.14"}, "moving_most_across_the_top": "Si, 2.5 Å from the guest", "at_the_end": {"neighbours": {"Si": {"count": 4, "shortest_Å": 2.31, "mean_Å": 2.7}, "Ta": {"count": 5, "shortest_Å": 2.46, "mean_Å": 2.76}, "W": {"count": 2, "shortest_Å": 2.7, "mean_Å": 2.87}}, "charge_e": -1.05, "volume_Å³": 17.7, "moment_μB": 0.0}, "jump_Å": 2.17, "neighbours_left_behind": 5, "other_atoms_that_moved_over_1_Å": ["Si 1.8", "Si 1.5"], "band": [[0.0, 0.0], [0.3, -0.01], [0.6, 0.14], [0.8, 0.57], [1.2, 0.5], [2.2, 0.29], [2.2, 0.23]], "band's_warnings": ["neb_end_point"], "other_bands'_tops_eV": ["0.57", "0.57", "2.33"], "moved_with_spin": false, "rise_in_the_cell's_pressure_from_start_to_top_GPa": 0.44}}, {"cell": 1, "doubts": ["Some of these results are doubtful; see the notes after them."], "solution_energy_eV": {"r²SCAN": -0.41, "PBEsol": -0.31, "RPBE": -0.32}, "barrier_eV": {"r²SCAN": 1.2, "PBEsol": 1.16, "RPBE": 1.16}, "top_over_the_element_eV": {"r²SCAN": 0.79, "PBEsol": 0.86, "RPBE": 0.84}, "end_over_start_eV": {"r²SCAN": -0.45, "PBEsol": -0.45, "RPBE": -0.3}, "log10_of_the_hop's_rate_per_s": {"100 °C": {"r²SCAN": -3.3, "PBEsol": -2.8, "RPBE": -2.8, "spread": 0.5}, "400 °C": {"r²SCAN": 4.2, "PBEsol": 4.4, "RPBE": 4.5, "spread": 0.3}}, "in_r²SCAN": {"start's_distance_from_the_void_Å": 0.7, "at_the_start": {"neighbours": {"Si": {"count": 3, "shortest_Å": 2.27, "mean_Å": 2.34}, "Ta": {"count": 4, "shortest_Å": 2.47, "mean_Å": 2.82}, "W": {"count": 5, "shortest_Å": 2.79, "mean_Å": 2.99}}, "charge_e": -1.4, "volume_Å³": 17.4, "moment_μB": 0.0, "atoms_near": "Si -0.95 -1.48 -1.43; Si 0.09 -1.37 1.82; Ta 1.55 1.58 -1.08; Si -0.51 2.38 0.49; Ta -1.88 1.19 -1.58; W -2.06 0.83 1.70; W 2.02 -1.20 -1.66; W 0.45 1.10 2.73; Ta 2.66 -0.76 1.25; Ta 0.67 -2.96 -0.14; W -2.47 -1.61 0.82; W 0.06 -0.06 -3.23; Si 2.52 1.85 1.33"}, "host_atoms_displaced_over_1_Å_at_the_start": {}, "rise_in_the_cell's_pressure_on_insertion_GPa": 1.62, "estimated_change_at_a_relaxed_volume_eV": {"solution_energy": -0.05, "barrier": -0.01}, "at_the_top": {"neighbours": {"Si": {"count": 3, "shortest_Å": 2.27, "mean_Å": 2.34}, "Ta": {"count": 4, "shortest_Å": 2.48, "mean_Å": 2.89}, "W": {"count": 5, "shortest_Å": 2.83, "mean_Å": 3.0}}, "charge_e": -1.37, "volume_Å³": 17.7, "moment_μB": 0.0, "atoms_near": "Si -0.80 -1.54 -1.46; Si 0.09 -1.47 1.75; Si -0.68 2.37 0.29; Ta 1.57 1.55 -1.13; Ta -2.31 0.66 -1.49; W -2.13 0.86 1.66; W 2.00 -1.24 -1.69; W 0.40 1.03 2.69; Ta 2.65 -0.89 1.14; W -2.47 -1.65 0.85; Ta 0.65 -3.16 -0.21; W 0.03 0.06 -3.25; Si 2.53 1.74 1.27"}, "moving_most_across_the_top": "Si, 5.5 Å from the guest", "at_the_end": {"neighbours": {"Si": {"count": 3, "shortest_Å": 2.44, "mean_Å": 2.6}, "Ta": {"count": 6, "shortest_Å": 2.62, "mean_Å": 2.85}, "W": {"count": 2, "shortest_Å": 2.66, "mean_Å": 2.74}}, "charge_e": -0.98, "volume_Å³": 17.4, "moment_μB": 0.0}, "jump_Å": 2.92, "neighbours_left_behind": 8, "other_atoms_that_moved_over_1_Å": ["Ta 1.7", "Si 1.7", "Ta 1.4", "Si 1.2", "W 1.1"], "band": [[0.0, 0.0], [0.0, 0.25], [0.1, 0.43], [0.1, 1.16], [0.1, 0.95], [0.3, 0.77], [1.4, 0.71], [1.8, 0.59], [2.5, 0.37], [2.9, -0.21], [2.9, -0.41]], "other_bands'_tops_eV": ["2.26", "2.50 (unfinished)", "2.51 (unfinished)", "2.54 (unfinished)"], "moved_with_spin": false, "rise_in_the_cell's_pressure_from_start_to_top_GPa": 0.12}, "notes_on_the_results": {"doubts": ["The motion across the top is chiefly that of other atoms, so the barrier of the hopping atom's own step may differ."]}}, {"cell": 2, "solution_energy_eV": {"r²SCAN": 0.08, "PBEsol": 0.14, "RPBE": 0.12}, "barrier_eV": {"r²SCAN": 1.86, "PBEsol": 1.83, "RPBE": 1.71}, "top_over_the_element_eV": {"r²SCAN": 1.94, "PBEsol": 1.97, "RPBE": 1.83}, "end_over_start_eV": {"r²SCAN": 1.41, "PBEsol": 1.42, "RPBE": 1.27}, "log10_of_the_hop's_rate_per_s": {"100 °C": {"r²SCAN": -12.3, "PBEsol": -11.8, "RPBE": -10.2, "spread": 2.1}, "400 °C": {"r²SCAN": -0.8, "PBEsol": -0.5, "RPBE": 0.4, "spread": 1.2}}, "in_r²SCAN": {"start's_distance_from_the_void_Å": 0.6, "at_the_start": {"neighbours": {"Si": {"count": 3, "shortest_Å": 2.45, "mean_Å": 2.62}, "Ta": {"count": 4, "shortest_Å": 2.44, "mean_Å": 2.57}, "W": {"count": 4, "shortest_Å": 2.85, "mean_Å": 2.94}}, "charge_e": null, "moment_μB": 0.0, "atoms_near": "Ta 1.58 1.18 -1.44; Si -1.08 1.88 -1.15; Ta -0.24 -2.48 -0.29; Ta 0.32 -0.37 2.49; Si -2.22 -0.84 1.14; Si 0.18 -0.99 -2.57; Ta -2.19 -0.54 -1.65; W 0.91 2.40 1.24; W -1.64 1.68 1.66; W 2.78 0.44 1.02; W 2.42 -1.48 -1.14; Si 1.95 -2.05 1.23"}, "host_atoms_displaced_over_1_Å_at_the_start": {}, "rise_in_the_cell's_pressure_on_insertion_GPa": 1.87, "estimated_change_at_a_relaxed_volume_eV": {"solution_energy": -0.07, "barrier": -0.06}, "at_the_top": {"neighbours": {"Si": {"count": 1, "shortest_Å": 2.48, "mean_Å": 2.48}, "Ta": {"count": 3, "shortest_Å": 2.38, "mean_Å": 2.78}, "W": {"count": 5, "shortest_Å": 2.46, "mean_Å": 2.64}}, "charge_e": -1.08, "volume_Å³": 17.3, "moment_μB": 0.0, "atoms_near": "Ta 0.87 -0.82 -2.06; W 0.89 1.32 1.88; Si -1.63 0.37 -1.84; W -2.12 0.18 1.38; W 2.24 -1.19 0.45; Ta -0.18 -1.95 1.87; W 0.34 2.02 -1.84; W -1.64 2.38 -0.11; Ta 2.83 1.50 -0.60"}, "moving_most_across_the_top": "the guest", "at_the_end": {"neighbours": {"Si": {"count": 1, "shortest_Å": 2.68, "mean_Å": 2.68}, "Ta": {"count": 5, "shortest_Å": 2.6, "mean_Å": 3.02}, "W": {"count": 5, "shortest_Å": 2.35, "mean_Å": 2.58}}, "charge_e": -0.97, "volume_Å³": 16.7, "moment_μB": 0.0}, "jump_Å": 2.42, "neighbours_left_behind": 5, "other_atoms_that_moved_over_1_Å": ["W 1.8", "Si 1.2"], "band": [[0.0, 0.0], [0.4, 0.26], [0.7, 0.41], [1.0, 0.36], [1.0, 0.67], [1.1, 0.94], [1.3, 1.53], [1.7, 1.9], [2.0, 1.75], [2.3, 1.57], [2.4, 1.52]], "other_bands'_tops_eV": ["1.91", "2.19 (unfinished)", "2.39 (unfinished)", "2.93 (unfinished)", "2.93 (unfinished)"], "moved_with_spin": false, "rise_in_the_cell's_pressure_from_start_to_top_GPa": 0.65}}, {"cell": 2, "solution_energy_eV": {"r²SCAN": 0.29, "PBEsol": 0.32, "RPBE": 0.27}, "barrier_eV": {"r²SCAN": 1.43, "PBEsol": 1.38, "RPBE": 1.33}, "top_over_the_element_eV": {"r²SCAN": 1.72, "PBEsol": 1.71, "RPBE": 1.6}, "end_over_start_eV": {"r²SCAN": 0.92, "PBEsol": 0.96, "RPBE": 0.83}, "log10_of_the_hop's_rate_per_s": {"100 °C": {"r²SCAN": -6.4, "PBEsol": -5.8, "RPBE": -5.0, "spread": 1.4}, "400 °C": {"r²SCAN": 2.5, "PBEsol": 2.8, "RPBE": 3.2, "spread": 0.7}}, "in_r²SCAN": {"start's_distance_from_the_void_Å": 0.4, "at_the_start": {"neighbours": {"Si": {"count": 3, "shortest_Å": 2.39, "mean_Å": 2.49}, "Ta": {"count": 6, "shortest_Å": 2.46, "mean_Å": 2.81}, "W": {"count": 1, "shortest_Å": 2.56, "mean_Å": 2.56}}, "charge_e": -1.33, "volume_Å³": 17.8, "moment_μB": 0.0, "atoms_near": "Si 1.68 -1.16 -1.24; Ta -1.52 1.20 -1.53; Si -0.49 2.29 0.91; W 2.22 1.25 0.23; Si -2.43 -0.81 -0.18; Ta -1.45 0.07 2.19; Ta -0.29 -2.67 0.32; Ta 1.79 -1.05 1.83; Ta -0.70 -1.60 -2.43; Si 0.62 2.93 -1.37; Ta 1.21 0.96 -2.93"}, "host_atoms_displaced_over_1_Å_at_the_start": {}, "rise_in_the_cell's_pressure_on_insertion_GPa": 2.14, "estimated_change_at_a_relaxed_volume_eV": {"solution_energy": -0.1, "barrier": -0.03}, "at_the_top": {"neighbours": {"Si": {"count": 3, "shortest_Å": 2.52, "mean_Å": 2.62}, "Ta": {"count": 6, "shortest_Å": 2.42, "mean_Å": 2.93}, "W": {"count": 2, "shortest_Å": 2.49, "mean_Å": 2.84}}, "charge_e": -1.15, "volume_Å³": 17.9, "moment_μB": 0.0, "atoms_near": "Ta -2.13 0.07 1.15; Ta 1.93 -1.22 0.90; W 1.73 1.36 -1.16; Si -1.11 2.25 -0.08; Si 1.10 -1.04 -2.16; Si 0.76 0.30 2.59; Ta -0.62 -2.60 -0.80; Ta -1.31 0.74 -2.43; W -0.68 -1.94 2.45; Si -2.89 -0.98 -1.30; Ta 2.89 1.42 1.36; Ta 0.41 2.98 1.90"}, "moving_most_across_the_top": "the guest", "at_the_end": {"neighbours": {"Si": {"count": 2, "shortest_Å": 2.31, "mean_Å": 2.31}, "Ta": {"count": 6, "shortest_Å": 2.49, "mean_Å": 2.84}, "W": {"count": 2, "shortest_Å": 2.68, "mean_Å": 2.92}}, "charge_e": -1.42, "volume_Å³": 18.8, "moment_μB": 0.0}, "jump_Å": 2.34, "neighbours_left_behind": 5, "other_atoms_that_moved_over_1_Å": [], "band": [[0.0, 0.0], [0.2, 0.22], [0.7, 0.48], [1.2, 1.38], [1.8, 1.08], [2.0, 1.04], [2.1, 0.76], [2.4, 0.69], [2.4, 0.79], [2.3, 0.83]], "band's_warnings": ["neb_end_point"], "other_bands'_tops_eV": ["1.38", "1.82 (unfinished)", "1.82 (unfinished)", "2.05 (unfinished)"], "moved_with_spin": false, "rise_in_the_cell's_pressure_from_start_to_top_GPa": 0.28}}, {"cell": 3, "doubts": ["Some of these results are doubtful; see the notes after them."], "solution_energy_eV": {"r²SCAN": -0.2, "PBEsol": -0.25, "RPBE": -0.16}, "barrier_eV": {"r²SCAN": 1.19, "PBEsol": 1.17, "RPBE": 1.19}, "top_over_the_element_eV": {"r²SCAN": 0.99, "PBEsol": 0.92, "RPBE": 1.04}, "end_over_start_eV": {"r²SCAN": 0.65, "PBEsol": 0.73, "RPBE": 0.63}, "log10_of_the_hop's_rate_per_s": {"100 °C": {"r²SCAN": -3.2, "PBEsol": -2.9, "RPBE": -3.2, "spread": 0.3}, "400 °C": {"r²SCAN": 4.2, "PBEsol": 4.4, "RPBE": 4.2, "spread": 0.2}}, "host_settled_by_eV": {"r²SCAN": 0.33}, "in_r²SCAN": {"start's_distance_from_the_void_Å": 1.1, "at_the_start": {"neighbours": {"Si": {"count": 3, "shortest_Å": 2.64, "mean_Å": 2.67}, "Ta": {"count": 5, "shortest_Å": 2.45, "mean_Å": 2.67}, "W": {"count": 2, "shortest_Å": 2.92, "mean_Å": 3.05}}, "charge_e": -1.14, "volume_Å³": 18.4, "moment_μB": 0.0, "atoms_near": "Ta 1.34 0.91 -1.84; Ta -2.41 0.63 0.41; Ta 0.60 -1.56 1.98; Si -0.74 2.48 -0.50; Si 1.44 2.16 0.53; Ta 0.59 -2.49 -0.90; Si -1.86 -1.33 -1.48; W 2.81 -0.78 0.20; Ta -0.24 1.75 2.55; W -1.39 1.17 -2.61; Si 2.09 0.58 2.74; Si -1.46 -0.43 3.15"}, "host_atoms_displaced_over_1_Å_at_the_start": {}, "rise_in_the_cell's_pressure_on_insertion_GPa": 1.33, "estimated_change_at_a_relaxed_volume_eV": {"solution_energy": -0.06, "barrier": 0.01}, "at_the_top": {"neighbours": {"Si": {"count": 2, "shortest_Å": 2.24, "mean_Å": 2.29}, "Ta": {"count": 5, "shortest_Å": 2.47, "mean_Å": 2.78}, "W": {"count": 2, "shortest_Å": 2.65, "mean_Å": 2.78}}, "charge_e": -1.52, "volume_Å³": 19.1, "moment_μB": 0.0, "atoms_near": "Si 1.97 0.49 0.93; Si -1.66 0.74 -1.47; Ta -1.80 -1.48 0.83; Ta 1.84 -0.94 -1.42; W -1.92 1.49 1.05; Ta 1.21 2.14 -1.49; Ta 0.19 0.00 2.90; W -0.76 -1.36 -2.46; Ta 0.54 2.65 1.57"}, "moving_most_across_the_top": "the guest", "at_the_end": {"neighbours": {"Si": {"count": 2, "shortest_Å": 2.37, "mean_Å": 2.4}, "Ta": {"count": 6, "shortest_Å": 2.52, "mean_Å": 2.97}, "W": {"count": 3, "shortest_Å": 2.5, "mean_Å": 2.7}}, "charge_e": -1.22, "volume_Å³": 18.0, "moment_μB": 0.0}, "jump_Å": 2.63, "neighbours_left_behind": 4, "other_atoms_that_moved_over_1_Å": ["Si 2.4", "Ta 1.4", "Ta 1.0"], "band": [[0.0, 0.0], [0.1, 0.63], [0.3, 0.7], [0.9, 0.93], [1.8, 1.08], [2.3, 0.79], [2.6, 0.69]], "other_bands'_tops_eV": ["1.08", "1.28", "1.28", "1.28", "1.28 (unfinished)", "1.90 (unfinished)"], "moved_with_spin": false, "rise_in_the_cell's_pressure_from_start_to_top_GPa": -0.08}, "notes_on_the_results": {"doubts": ["The host settled by 0.3 eV around this guest, so its cell is no longer quite the one that other guests met."]}}, {"cell": 3, "doubts": ["Some of these results are doubtful; see the notes after them."], "solution_energy_eV": {"r²SCAN": -0.17, "PBEsol": -0.1, "RPBE": -0.06}, "barrier_eV": {"r²SCAN": 2.09, "PBEsol": 1.97, "RPBE": 1.85}, "top_over_the_element_eV": {"r²SCAN": 1.92, "PBEsol": 1.87, "RPBE": 1.8}, "end_over_start_eV": {"r²SCAN": 1.72, "PBEsol": 1.64, "RPBE": 1.49}, "log10_of_the_hop's_rate_per_s": {"100 °C": {"r²SCAN": -15.4, "PBEsol": -13.7, "RPBE": -12.1, "spread": 3.3}, "400 °C": {"r²SCAN": -2.5, "PBEsol": -1.6, "RPBE": -0.7, "spread": 1.8}}, "host_settled_by_eV": {"r²SCAN": 0.33}, "in_r²SCAN": {"start's_distance_from_the_void_Å": 0.8, "at_the_start": {"neighbours": {"Si": {"count": 3, "shortest_Å": 2.26, "mean_Å": 2.35}, "Ta": {"count": 6, "shortest_Å": 2.43, "mean_Å": 2.99}, "W": {"count": 4, "shortest_Å": 2.96, "mean_Å": 3.14}}, "charge_e": -1.4, "volume_Å³": 18.0, "moment_μB": 0.0, "atoms_near": "Si 0.29 -0.08 -2.24; Si 0.06 2.28 0.66; Si 0.54 0.51 2.30; Ta 1.45 -1.78 0.77; Ta -2.04 0.47 1.59; Ta -1.73 -2.29 -0.15; W -2.45 0.01 -1.67; W 1.85 2.07 -1.18; Ta -0.87 2.26 -1.95; W 0.75 -2.69 -1.71; W 3.02 0.61 1.18; Ta 2.97 -0.45 -1.57; Ta -0.53 -2.17 2.69"}, "host_atoms_displaced_over_1_Å_at_the_start": {"Ta": 1}, "rise_in_the_cell's_pressure_on_insertion_GPa": 1.42, "estimated_change_at_a_relaxed_volume_eV": {"solution_energy": -0.06, "barrier": -0.06}, "at_the_top": {"neighbours": {"Si": {"count": 2, "shortest_Å": 2.47, "mean_Å": 2.52}, "Ta": {"count": 6, "shortest_Å": 2.43, "mean_Å": 2.99}, "W": {"count": 3, "shortest_Å": 2.44, "mean_Å": 2.62}}, "charge_e": -1.07, "volume_Å³": 17.6, "moment_μB": 0.0, "atoms_near": "Ta 0.23 0.51 -2.36; W -1.09 1.64 1.44; Si 1.33 0.94 1.86; Si 1.35 -1.60 -1.50; W -1.44 -1.85 -1.31; W 2.65 0.42 -0.55; Ta -1.33 -1.46 2.01; Ta 1.43 -2.51 0.85; Ta 1.03 2.88 -0.15; Ta -3.17 0.14 0.20; Si 1.01 -1.16 2.97; Ta -1.90 2.58 -1.29"}, "moving_most_across_the_top": "Ta, 2.4 Å from the guest", "at_the_end": {"neighbours": {"Si": {"count": 2, "shortest_Å": 2.44, "mean_Å": 2.5}, "Ta": {"count": 6, "shortest_Å": 2.7, "mean_Å": 3.05}, "W": {"count": 4, "shortest_Å": 2.51, "mean_Å": 2.76}}, "charge_e": -0.96, "volume_Å³": 18.1, "moment_μB": 0.0}, "jump_Å": 2.11, "neighbours_left_behind": 6, "other_atoms_that_moved_over_1_Å": ["Ta 1.7", "Ta 1.2"], "band": [[0.0, 0.0], [0.3, 0.04], [0.5, 0.02], [0.9, 0.21], [1.3, 0.57], [1.3, 0.59], [1.4, 1.0], [1.6, 1.85], [1.8, 2.03], [1.9, 1.89], [2.1, 1.71]], "other_bands'_tops_eV": ["2.58", "2.58", "2.42 (unfinished)", "2.71 (unfinished)", "2.81 (unfinished)", "3.11 (unfinished)"], "moved_with_spin": false, "rise_in_the_cell's_pressure_from_start_to_top_GPa": 0.72}, "notes_on_the_results": {"doubts": ["The host settled by 0.3 eV around this guest, so its cell is no longer quite the one that other guests met."]}}], "run_times": ["a search for paths on the learned potential PET-MAD-S 1.6 (101 atoms): 2,054 s on 16 vCPUs (AMD EPYC).", "r²SCAN relaxations and elastic bands in our DFT code, for a guest in a void, 15 runs (101 atoms): 47 to 149 s each on one H200.", "searches for saddles and their ends with a learned potential, and not DFT, 8 runs (101 atoms): 24 to 81 s each on one shared H100.", "searches for lower electronic states, and single points in r²SCAN, PBEsol and RPBE, in our DFT code, 8 runs (100 to 101 atoms): 38 to 132 s each on one H200.", "searches for lower electronic states, and single points in r²SCAN, PBEsol and RPBE, in our DFT code, 3 runs (100 to 101 atoms): 42 to 123 s each on one H100.", "a search for paths on the learned potential PET-MAD-S 1.6, 2 runs (101 atoms): 1,516 to 2,259 s each on 4 vCPUs (AMD EPYC, Intel Xeon).", "r²SCAN relaxations and elastic bands in our DFT code, for a guest in a void (101 atoms): 86 s on one H100.", "r²SCAN relaxation of an element's crystal in our DFT code (2 atoms): 12 s on 8 vCPUs (AMD EPYC).", "PBEsol relaxation of an element's crystal in our DFT code (2 atoms): 9 s on 8 vCPUs (AMD EPYC).", "RPBE relaxation of an element's crystal in our DFT code (2 atoms): 8 s on 8 vCPUs (AMD EPYC)."]}